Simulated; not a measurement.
{"formula": "Ba3Pd4Bi2", "space_group": "C2/m", "property": "band gap", "method": {"name": "HSE06, without phonons or spin–orbit coupling, but for the values that name the coupling", "program": "dft", "known_error": "In our tests HSE06 closed several narrow gaps, of up to 0.3 eV, and an optical one of 0.75 eV. A zero can also be false where the real crystal has a lower symmetry."}, "structure": {"cell": {"a": 11.415, "b": 4.82, "c": 9.153, "beta": 97.69}, "sites": [["Ba", "2a", 0, 0, 0], ["Ba", "4i", 0.3693, 0, 0.6182], ["Pd", "4i", 0.0777, 0, 0.6284], ["Pd", "4i", 0.2507, 0, 0.9144], ["Bi", "4i", 0.332, 0, 0.2156]], "relaxed_in": "r²SCAN+rVV10", "starting_structure": "a calculated one from the Alexandria database"}, "values": {"band_gap_eV": 0.0, "band_gap_with_spin_orbit_eV": 0.0}, "ground_state": {"method": "r²SCAN+rVV10", "program": "dft", "energy_above_hull_meV_per_atom": 50, "band_gap_eV": 0.0, "band_gap_with_spin_orbit_eV": 0.0, "magnetic_order": "none"}, "notes_on_the_results": {"notes": ["When HSE06 is made self-consistent with spin–orbit coupling, there is still no gap."]}, "run_times": {"this_property": ["HSE06 single point with band energies (9 atoms, 81 k-points, bands at 12 k-points): 36 s on 16 vCPUs (AMD EPYC).", "r²SCAN+SOC single point with band energies (9 atoms, 120 k-points, with a search for the band edges over many further k-points): 26 s on 16 vCPUs (AMD EPYC).", "HSE06+SOC single point with band energies (9 atoms, 81 k-points, bands at 4 k-points): 3.8 min on 32 vCPUs (AMD EPYC).", "r²SCAN single point (9 atoms, 50 k-points): 11 s on 4 vCPUs (AMD EPYC).", "r²SCAN single point (9 atoms, 400 k-points): 14 s on 16 vCPUs (AMD EPYC).", "r²SCAN single point with band energies (9 atoms, 200 k-points, bands at 242 k-points): 19 s on 16 vCPUs (AMD EPYC).", "Together these used 2.5 vCPU-hours."]}}